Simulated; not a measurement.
{"formula": "ScFeP", "space_group": "P2_1/m", "property": "electric field gradients and quadrupole couplings", "method": {"name": "r²SCAN", "program": "dft", "known_error": "In our tests on 74 crystals, none a known magnet or with a U, 83 quadrupole couplings lay typically 10% from the measured ones, but small ones can be far off, and in four salts with nearly degenerate d orbitals Fe's Mössbauer splittings were mostly 1.6 to 3 times too large."}, "notes": ["The gradients are for atoms at rest. Vzz is the tensor's principal value of largest size. A coupling is the size of eQVzz/h, for the isotope's tabulated quadrupole moment Q (Stone, IAEA, INDC(NDS)-0833, 2021). A site's number counts its element's sites in the structure's order.", "The gradients are those of the magnetic state, whose order, uneven filling of the orbitals or slight distortion can give a site a gradient or an asymmetry that the structure's symmetry forbids. Where it makes a site's atoms differ, the largest is given. An NQR line leaves out the hyperfine field of that order, which would split it.", "The remaining notes are on the crystal's structure and ground state.", "r²SCAN puts the magnetic metals Cr, Fe and Co too low in energy beside many of their compounds, so one that has been made can seem unstable, most of all where that element is among its competing phases.", "r²SCAN can give a metal moments that are too large, or that the real one lacks, and can choose the wrong order."], "caution": "Some of these results are doubtful; see the notes after them.", "values": {"sites": {"Sc1": {"Vzz_1e21_V_per_m2": -1.39, "asymmetry": 0.48, "Vzz_axis": "towards a neighbouring P", "isotope": "45Sc", "quadrupole_coupling_size_MHz": 7.38, "highest_NQR_line_MHz": 1.54}, "Sc2": {"Vzz_1e21_V_per_m2": 0.67, "asymmetry": 0.51, "Vzz_axis": "at 48° to its shortest bond (to P)", "isotope": "45Sc", "quadrupole_coupling_size_MHz": 3.54, "highest_NQR_line_MHz": 0.738}, "Sc3": {"Vzz_1e21_V_per_m2": -1.55, "asymmetry": 0.25, "Vzz_axis": "towards a neighbouring P", "isotope": "45Sc", "quadrupole_coupling_size_MHz": 8.27, "highest_NQR_line_MHz": 1.76}, "Fe1": {"Vzz_1e21_V_per_m2": -1.97, "asymmetry": 0.15}, "Fe2": {"Vzz_1e21_V_per_m2": 1.8, "asymmetry": 0.93}, "Fe3": {"Vzz_1e21_V_per_m2": -2.08, "asymmetry": 0.61}, "P1": {"Vzz_1e21_V_per_m2": -2.08, "asymmetry": 0.27}, "P2": {"Vzz_1e21_V_per_m2": -3.6, "asymmetry": 0.03}, "P3": {"Vzz_1e21_V_per_m2": 2.28, "asymmetry": 0.11}}}, "structure": {"cell": {"a": 6.483, "b": 3.612, "c": 11.111, "beta": 89.74}, "sites": [["Sc", "2e", 0.0378, 0.25, 0.217], ["Sc", "2e", 0.5393, 0.25, 0.1195], ["Sc", "2e", 0.6494, 0.25, 0.4152], ["Fe", "2e", 0.0018, 0.25, 0.5775], ["Fe", "2e", 0.1258, 0.25, 0.9642], ["Fe", "2e", 0.6387, 0.25, 0.7053], ["P", "2e", 0.2469, 0.25, 0.417], ["P", "2e", 0.2591, 0.25, 0.7512], ["P", "2e", 0.7571, 0.25, 0.9138]], "relaxed_in": "r²SCAN", "starting_structure": "a calculated one from the Alexandria database"}, "ground_state": {"method": "r²SCAN", "program": "dft", "energy_above_hull_meV_per_atom": 73, "magnetic_order": "ferromagnetic"}, "notes_on_the_results": {"notes": ["At Fe1, Fe2, Fe3, P1, P2 and P3, a coarser mesh of k-points may change the gradient by up to a quarter, or by 0.04 × 10²¹ V/m² where it is small.", "Where the asymmetry is near 1, Vzz's sign and axis say little.", "The remaining notes are on the crystal's structure and ground state.", "Another structure of this formula, one built by analogy with a form of ScNiP, in space group Pnma, lies 11 meV per atom below the crystal."]}, "run_times": {"this_property": ["r²SCAN single point with electric field gradients, 2 runs (18 atoms, spin-polarised): 99 s (336 k-points) and 3.2 min (672 k-points) on 16 vCPUs (Intel Xeon)."]}}